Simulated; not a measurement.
{"formula": "LiErW2O8", "space_group": "P2/c", "property": "infrared spectrum", "method": {"name": "r²SCAN, from the harmonic vibrations at Γ and the Born charges", "program": "our DFT code", "known_error": "In our tests of r²SCAN on 200 measured infrared and Raman lines of 41 crystals, half of the frequencies were within 1.6% and nine in ten within 7%, soft ones worst, but no intensity was compared with a measurement; none of those tests used our PAW files with 4f in the core."}, "notes": ["By symmetry, the optical modes are 17Ag + 19Bg, seen in Raman spectra alone; and 16Au + 17Bu, seen in infrared spectra alone.", "Only a few kinds of bond are examined in naming a mode's motion, so it may also stretch others.", "The lines are at their harmonic, transverse frequencies. Stability away from Γ wasn't calculated. Intensities are areas, averaged over directions and for a mole of the formula as it's written. A relative one has the largest as 100, and is null where symmetry forbids the line. Brackets give the direction of the field that is absorbed. Only the main shares of the kinetic energy are given.", "The values leave out spin–orbit coupling.", "The remaining notes are on the crystal's structure and ground state.", "Er is calculated as trivalent, with its 4f electrons held in the core, so their moment and levels are left out. Its PAW file is pslibrary's, regenerated with an added f projector that was set by agreement with VASP.", "The gap in r²SCAN is usually too narrow, but the 4f levels that are left out, above all Pr's and Tb's, can really lie inside a wide gap, and make the real one narrower still.", "The ground state's values with spin–orbit coupling are our DFT code's without it, plus the changes that VASP finds in r²SCAN, since our DFT code can't add it with our PAW files that hold 4f electrons in the core."], "caution": "Some of these results are doubtful; see the notes after them.", "structure": {"cell": {"a": 4.97, "b": 5.845, "c": 10.838, "beta": 114.23}, "sites": [["Li", "2e", 0, 0.2657, 0.25], ["Er", "2f", 0.5, 0.6892, 0.25], ["W", "4g", 0.2657, 0.181, 0.0169], ["O", "4g", 0.1513, 0.1079, 0.5964], ["O", "4g", 0.2275, 0.3739, 0.1354], ["O", "4g", 0.2848, 0.3675, 0.89], ["O", "4g", 0.35, 0.089, 0.3869]], "relaxed_in": "r²SCAN", "starting_structure": "a calculated one from the Materials Project"}, "values": {"infrared_active_lines": 33, "strongest_line_cm-1": 789, "its_intensity_km_per_mol": 2146, "total_intensity_km_per_mol": 11000, "highest_polar_longitudinal_frequency_cm-1": 936, "lines": [{"frequency_cm-1": 27, "symmetry": "Bu (⊥ b)", "relative_intensity": 0, "raman_active": false, "kinetic_energy": "W 50%, O 33%, Er 16%", "motion": "shifts W₂O₈ groups"}, {"frequency_cm-1": 47, "symmetry": "Au (∥ b)", "relative_intensity": 2, "raman_active": false, "kinetic_energy": "W 61%, O 24%", "motion": "shifts W₂O₈ groups"}, {"frequency_cm-1": 71, "symmetry": "Bg", "relative_intensity": null, "raman_active": true, "kinetic_energy": "Er 49%, W 39%"}, {"frequency_cm-1": 78, "symmetry": "Ag", "relative_intensity": null, "raman_active": true, "kinetic_energy": "Er 73%, W 20%"}, {"frequency_cm-1": 107, "symmetry": "Ag", "relative_intensity": null, "raman_active": true, "kinetic_energy": "W 81%", "motion": "turns W₂O₈ groups"}, {"frequency_cm-1": 110, "symmetry": "Bu (⊥ b)", "relative_intensity": 5, "raman_active": false, "kinetic_energy": "Er 41%, W 37%, O 21%"}, {"frequency_cm-1": 115, "symmetry": "Au (∥ b)", "relative_intensity": 2, "raman_active": false, "kinetic_energy": "W 63%, O 21%", "motion": "shifts W₂O₈ groups"}, {"frequency_cm-1": 117, "symmetry": "Bg", "relative_intensity": null, "raman_active": true, "kinetic_energy": "W 47%, Er 42%"}, {"frequency_cm-1": 130, "symmetry": "Au (∥ b)", "relative_intensity": 3, "raman_active": false, "kinetic_energy": "W 46%, Er 43%"}, {"frequency_cm-1": 140, "symmetry": "Bg", "relative_intensity": null, "raman_active": true, "kinetic_energy": "O 42%, W 36%, Er 21%"}, {"frequency_cm-1": 143, "symmetry": "Bg", "relative_intensity": null, "raman_active": true, "kinetic_energy": "W 48%, O 29%, Er 21%", "motion": "turns W₂O₈ groups"}, {"frequency_cm-1": 147, "symmetry": "Ag", "relative_intensity": null, "raman_active": true, "kinetic_energy": "O 55%, Li 25%, W 18%"}, {"frequency_cm-1": 154, "symmetry": "Bu (⊥ b)", "relative_intensity": 6, "raman_active": false, "kinetic_energy": "Er 67%, W 19%"}, {"frequency_cm-1": 159, "symmetry": "Ag", "relative_intensity": null, "raman_active": true, "kinetic_energy": "W 57%, O 35%", "motion": "turns W₂O₈ groups"}, {"frequency_cm-1": 173, "symmetry": "Bg", "relative_intensity": null, "raman_active": true, "kinetic_energy": "Er 48%, O 42%"}, {"frequency_cm-1": 210, "symmetry": "Au (∥ b)", "relative_intensity": 4, "raman_active": false, "kinetic_energy": "Li 76%, O 18%"}, {"frequency_cm-1": 212, "symmetry": "Bg", "relative_intensity": null, "raman_active": true, "kinetic_energy": "O 54%, W 45%", "motion": "bends W₂O₈ groups"}, {"frequency_cm-1": 215, "symmetry": "Ag", "relative_intensity": null, "raman_active": true, "kinetic_energy": "O 38%, Li 33%, W 24%"}, {"frequency_cm-1": 220, "symmetry": "Bu (⊥ b)", "relative_intensity": 3, "raman_active": false, "kinetic_energy": "O 79%", "motion": "bends W₂O₈ groups"}, {"frequency_cm-1": 231, "symmetry": "Au (∥ b)", "relative_intensity": 2, "raman_active": false, "kinetic_energy": "O 83%", "motion": "bends W₂O₈ groups"}, {"frequency_cm-1": 233, "symmetry": "Ag", "relative_intensity": null, "raman_active": true, "kinetic_energy": "W 61%, O 34%", "motion": "bends W₂O₈ groups"}, {"frequency_cm-1": 234, "symmetry": "Bg", "relative_intensity": null, "raman_active": true, "kinetic_energy": "O 50%, W 36%"}, {"frequency_cm-1": 247, "symmetry": "Bu (⊥ b)", "relative_intensity": 20, "raman_active": false, "kinetic_energy": "O 74%", "motion": "bends W₂O₈ groups"}, {"frequency_cm-1": 253, "symmetry": "Ag", "relative_intensity": null, "raman_active": true, "kinetic_energy": "O 63%, Li 32%"}, {"frequency_cm-1": 256, "symmetry": "Bu (⊥ b)", "relative_intensity": 18, "raman_active": false, "kinetic_energy": "O 93%", "motion": "bends W₂O₈ groups"}, {"frequency_cm-1": 275, "symmetry": "Au (∥ b)", "relative_intensity": 4, "raman_active": false, "kinetic_energy": "O 93%", "motion": "bends W₂O₈ groups"}, {"frequency_cm-1": 282, "symmetry": "Au (∥ b)", "relative_intensity": 0, "raman_active": false, "kinetic_energy": "O 93%", "motion": "bends W₂O₈ groups"}, {"frequency_cm-1": 282, "symmetry": "Bg", "relative_intensity": null, "raman_active": true, "kinetic_energy": "O 94%", "motion": "bends W₂O₈ groups"}, {"frequency_cm-1": 285, "symmetry": "Bu (⊥ b)", "relative_intensity": 30, "raman_active": false, "kinetic_energy": "O 84%", "motion": "bends W₂O₈ groups"}, {"frequency_cm-1": 285, "symmetry": "Ag", "relative_intensity": null, "raman_active": true, "kinetic_energy": "O 90%"}, {"frequency_cm-1": 306, "symmetry": "Bg", "relative_intensity": null, "raman_active": true, "kinetic_energy": "O 92%", "motion": "bends W₂O₈ groups"}, {"frequency_cm-1": 309, "symmetry": "Bu (⊥ b)", "relative_intensity": 30, "raman_active": false, "kinetic_energy": "Li 79%, O 18%"}, {"frequency_cm-1": 322, "symmetry": "Bu (⊥ b)", "relative_intensity": 6, "raman_active": false, "kinetic_energy": "Li 67%, O 24%"}, {"frequency_cm-1": 322, "symmetry": "Bg", "relative_intensity": null, "raman_active": true, "kinetic_energy": "Li 74%, O 20%"}, {"frequency_cm-1": 327, "symmetry": "Ag", "relative_intensity": null, "raman_active": true, "kinetic_energy": "O 97%", "motion": "bends W₂O₈ groups"}, {"frequency_cm-1": 329, "symmetry": "Au (∥ b)", "relative_intensity": 4, "raman_active": false, "kinetic_energy": "O 87%", "motion": "bends W₂O₈ groups"}, {"frequency_cm-1": 342, "symmetry": "Bg", "relative_intensity": null, "raman_active": true, "kinetic_energy": "Li 78%, O 20%"}, {"frequency_cm-1": 350, "symmetry": "Au (∥ b)", "relative_intensity": 18, "raman_active": false, "kinetic_energy": "O 86%", "motion": "bends W₂O₈ groups"}, {"frequency_cm-1": 353, "symmetry": "Bg", "relative_intensity": null, "raman_active": true, "kinetic_energy": "O 85%", "motion": "bends W₂O₈ groups"}, {"frequency_cm-1": 364, "symmetry": "Bu (⊥ b)", "relative_intensity": 3, "raman_active": false, "kinetic_energy": "O 63%, Li 27%", "motion": "bends W₂O₈ groups"}, {"frequency_cm-1": 375, "symmetry": "Ag", "relative_intensity": null, "raman_active": true, "kinetic_energy": "O 94%", "motion": "bends W₂O₈ groups"}, {"frequency_cm-1": 389, "symmetry": "Bu (⊥ b)", "relative_intensity": 6, "raman_active": false, "kinetic_energy": "O 96%", "motion": "bends W₂O₈ groups"}, {"frequency_cm-1": 390, "symmetry": "Au (∥ b)", "relative_intensity": 8, "raman_active": false, "kinetic_energy": "O 98%", "motion": "bends W₂O₈ groups"}, {"frequency_cm-1": 430, "symmetry": "Ag", "relative_intensity": null, "raman_active": true, "kinetic_energy": "O 96%", "motion": "bends W₂O₈ groups"}, {"frequency_cm-1": 436, "symmetry": "Bg", "relative_intensity": null, "raman_active": true, "kinetic_energy": "O 75%, Li 17%", "motion": "bends W₂O₈ groups"}, {"frequency_cm-1": 437, "symmetry": "Bu (⊥ b)", "relative_intensity": 6, "raman_active": false, "kinetic_energy": "O 97%", "motion": "bends W₂O₈ groups"}, {"frequency_cm-1": 457, "symmetry": "Au (∥ b)", "relative_intensity": 3, "raman_active": false, "kinetic_energy": "O 97%", "motion": "bends W₂O₈ groups"}, {"frequency_cm-1": 470, "symmetry": "Bu (⊥ b)", "relative_intensity": 19, "raman_active": false, "kinetic_energy": "O 94%", "motion": "stretches W–O"}, {"frequency_cm-1": 484, "symmetry": "Bg", "relative_intensity": null, "raman_active": true, "kinetic_energy": "O 97%", "motion": "bends W₂O₈ groups"}, {"frequency_cm-1": 488, "symmetry": "Ag", "relative_intensity": null, "raman_active": true, "kinetic_energy": "O 99%", "motion": "bends W₂O₈ groups"}, {"frequency_cm-1": 517, "symmetry": "Au (∥ b)", "relative_intensity": 23, "raman_active": false, "kinetic_energy": "O 96%", "motion": "stretches W–O"}, {"frequency_cm-1": 549, "symmetry": "Bg", "relative_intensity": null, "raman_active": true, "kinetic_energy": "O 100%", "motion": "stretches W–O antisymmetrically"}, {"frequency_cm-1": 553, "symmetry": "Ag", "relative_intensity": null, "raman_active": true, "kinetic_energy": "O 100%", "motion": "stretches W–O antisymmetrically"}, {"frequency_cm-1": 571, "symmetry": "Bu (⊥ b)", "relative_intensity": 94, "raman_active": false, "kinetic_energy": "O 92%", "motion": "stretches W–O"}, {"frequency_cm-1": 606, "symmetry": "Au (∥ b)", "relative_intensity": 4, "raman_active": false, "kinetic_energy": "O 93%", "motion": "stretches W–O"}, {"frequency_cm-1": 698, "symmetry": "Bg", "relative_intensity": null, "raman_active": true, "kinetic_energy": "O 97%", "motion": "stretches W–O symmetrically"}, {"frequency_cm-1": 700, "symmetry": "Ag", "relative_intensity": null, "raman_active": true, "kinetic_energy": "O 98%", "motion": "stretches W–O symmetrically"}, {"frequency_cm-1": 718, "symmetry": "Bu (⊥ b)", "relative_intensity": 13, "raman_active": false, "kinetic_energy": "O 93%", "motion": "stretches W–O antisymmetrically"}, {"frequency_cm-1": 722, "symmetry": "Bg", "relative_intensity": null, "raman_active": true, "kinetic_energy": "O 94%", "motion": "stretches W–O antisymmetrically"}, {"frequency_cm-1": 723, "symmetry": "Au (∥ b)", "relative_intensity": 55, "raman_active": false, "kinetic_energy": "O 93%", "motion": "stretches W–O antisymmetrically"}, {"frequency_cm-1": 740, "symmetry": "Ag", "relative_intensity": null, "raman_active": true, "kinetic_energy": "O 94%", "motion": "stretches W–O"}, {"frequency_cm-1": 789, "symmetry": "Bu (⊥ b)", "relative_intensity": 100, "raman_active": false, "kinetic_energy": "O 89%", "motion": "stretches W–O antisymmetrically"}, {"frequency_cm-1": 791, "symmetry": "Ag", "relative_intensity": null, "raman_active": true, "kinetic_energy": "O 91%", "motion": "stretches W–O antisymmetrically"}, {"frequency_cm-1": 796, "symmetry": "Bg", "relative_intensity": null, "raman_active": true, "kinetic_energy": "O 90%", "motion": "stretches W–O antisymmetrically"}, {"frequency_cm-1": 887, "symmetry": "Au (∥ b)", "relative_intensity": 18, "raman_active": false, "kinetic_energy": "O 99%", "motion": "stretches W–O"}, {"frequency_cm-1": 893, "symmetry": "Bu (⊥ b)", "relative_intensity": 2, "raman_active": false, "kinetic_energy": "O 99%", "motion": "stretches W–O symmetrically"}, {"frequency_cm-1": 906, "symmetry": "Bg", "relative_intensity": null, "raman_active": true, "kinetic_energy": "O 96%", "motion": "stretches W–O"}, {"frequency_cm-1": 922, "symmetry": "Ag", "relative_intensity": null, "raman_active": true, "kinetic_energy": "O 96%", "motion": "stretches W–O"}, {"frequency_cm-1": 923, "symmetry": "Au (∥ b)", "relative_intensity": 1, "raman_active": false, "kinetic_energy": "O 90%", "motion": "stretches W–O antisymmetrically"}]}, "ground_state": {"method": "r²SCAN", "program": "our DFT code", "energy_above_hull_meV_per_atom": 0, "magnetic_order_without_4f_moments": "none"}, "notes_on_the_results": {"notes": ["The second strongest line, at 571 cm⁻¹, is 94% as strong as the strongest, so a small error could make them change places.", "The Born charges, as means over directions and each element's atoms, are 1.35 for Li, 4.56 for Er, 5.54 for W and −2.12 for O. A line's dipole needn't follow from the mean Born charges, since their principal values run from 1.03 to 1.58 for Li, from 3.70 to 5.69 for Er and from −4.00 to −0.88 for O."]}, "run_times": {"this_property": ["Our DFT code, r²SCAN DFPT Γ-point phonons, permittivity and Born charges with their ground state (24 atoms, 36 k-points): 12 min on 16 vCPUs (AMD EPYC)."]}}